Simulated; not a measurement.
{"formula": "TaPd6Cu5", "space_group": "Cmmm", "property": "Bader charges", "method": {"name": "r²SCAN, with Bader's analysis of the density", "program": "our DFT code", "known_error": "In our tests on over 100 crystals, our DFT code's and VASP's mean charges of an element differed by 0.01 e in the median, and by about 0.3 e at most, in perchlorates, where our DFT code's match a calculation with all the electrons."}, "notes": ["Sites are numbered by element in the order of the structure's list, and are given only where an element's atoms differ by 0.05 e or more.", "A Bader charge is not an oxidation state: in a salt it's usually smaller, and in an alloy it also counts how the atoms share the space.", "Our own script averages the atoms' charges, and gives any maximum of the density on a bond between two like atoms of a non-metal or metalloid to those atoms.", "Electrons between the atoms, as in an electride, count as an atom's unless the density has a maximum there.", "The values leave out spin–orbit coupling."], "values": {"mean_charges_e": {"Ta": 1.64, "Pd": -0.41, "Cu": 0.17}, "charges_of_unlike_sites_e": {"Pd1": -0.47, "Pd2": -0.38, "Cu1": 0.21, "Cu2": 0.12, "Cu3": 0.2}, "mean_basin_volumes_Å3": {"Ta": 12.4, "Pd": 15.9, "Cu": 11.4}}, "structure": {"cell": {"a": 3.971, "b": 11.839, "c": 7.003}, "sites": [["Ta", "2a", 0, 0, 0], ["Pd", "4l", 0, 0.5, 0.25], ["Pd", "8n", 0, 0.1666, 0.2518], ["Cu", "2d", 0, 0, 0.5], ["Cu", "4i", 0, 0.3312, 0], ["Cu", "4j", 0, 0.3352, 0.5]], "relaxed_in": "r²SCAN", "starting_structure": "a calculated one from the Alexandria database"}, "ground_state": {"method": "r²SCAN", "program": "our DFT code", "energy_above_hull_meV_per_atom": 4, "magnetic_order": "none"}, "run_times": {"this_property": ["Our DFT code, r²SCAN single point with Bader charges (12 atoms, 540 k-points): 70 s on 4 vCPUs (AMD EPYC)."]}}